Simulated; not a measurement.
{"formula": "Li4CrU3S8", "space_group": "C2/m", "property": "band gap", "method": {"name": "HSE06, without phonons or spin–orbit coupling", "program": "dft", "known_error": "In our tests HSE06 and r²SCAN disagreed on which magnets are half-metals, as on Co₂MnSi and Co₂FeSi, and we have no test of one spin's gap against measurement."}, "notes": ["HSE06 exaggerates a metal's splitting of the spins, and can make a half-metal of one that really has no such gap, or no moments.", "The calculation keeps the crystal's symmetry, so it could miss a gap that needs orbitals or charges to order, or atoms to pair.", "The remaining notes are on the crystal's structure and ground state.", "A partly filled 5f shell has several states in r²SCAN, and a calculation can end in one that is up to 0.1 eV per atom above the lowest, with another gap and another ranking of the magnetic orders. An order of the 5f electrons can distort a crystal far more here than it really does: in our tests it strained a cubic one by 3.5%.", "The ground state's moments on uranium are the spins alone, without the orbital moments that spin–orbit coupling brings. The real moments on uranium, and their order, may be quite different, or they may vanish.", "r²SCAN puts the filled 5f levels of uranium too high and the empty ones too low, which can close a gap, and then makes its magnetic order unreliable.", "Without a U, r²SCAN can turn an insulating sulfide or selenide with moments into a metal, as r²SCAN did GaV₄S₈ in our tests, though most such metals had no gap in HSE06 either.", "r²SCAN can give a metal moments that are too large, or that the real one lacks, and can choose the wrong order."], "caution": "The crystal's structure or ground state is in some doubt; see the notes after the results.", "structure": {"cell": {"a": 13.277, "b": 7.714, "c": 7.605, "beta": 123.52}, "sites": [["Li", "2a", 0, 0, 0], ["Li", "2b", 0, 0.5, 0], ["Li", "4f", 0.25, 0.25, 0.5], ["Cr", "2c", 0, 0, 0.5], ["U", "2d", 0, 0.5, 0.5], ["U", "4e", 0.25, 0.25, 0], ["S", "4i", 0.2498, 0, 0.2581], ["S", "4i", 0.266, 0, 0.7626], ["S", "8j", 0, 0.2298, 0.2625]], "relaxed_in": "r²SCAN", "starting_structure": "a calculated one from the Alexandria database"}, "values": {"band_gap_eV": 0.0, "gap_of_one_spin_eV": 3.42}, "ground_state": {"method": "r²SCAN", "program": "dft", "energy_above_hull_meV_per_atom": 50, "band_gap_eV": 0.0, "band_gap_with_spin_orbit_eV": 0.0, "magnetic_order": "ferromagnetic", "kind_of_order_is_decided_in_this_method": false}, "notes_on_the_results": {"notes": ["It is a half-metal in HSE06: the minority spin has a gap of 3.42 eV, with the Fermi level about 2.6 eV above the gap's lower edge.", "In r²SCAN it is a half-metal too.", "The remaining notes are on the crystal's structure and ground state.", "The crystal's relaxation began in space group R-3m with 16 atoms in the primitive cell, and didn't keep that symmetry.", "The magnetic order is undecided, since the lowest states are too close to rank with confidence."]}, "run_times": {"this_property": ["HSE06 single point with band energies (16 atoms, 48 k-points, bands at 10 k-points, spin-polarised): 30 min on 16 vCPUs (Intel Xeon).", "HSE06 single point with band energies (16 atoms, 48 k-points, bands at 10 k-points, spin-polarised): 14 min on 32 vCPUs (Intel Xeon).", "PBEsol+U single point, 3 runs (16 atoms, 2×2×2 k-mesh, spin-polarised): 11 s to 1.8 min each on 4 vCPUs, summing to 2.2 min.", "PBEsol+U search for the lowest filling of the orbitals (16 atoms, 2×2×2 k-mesh, spin-polarised, light settings): 84 s on 4 vCPUs (Intel Xeon).", "HSE06 single point with band energies, with its SCF unconverged, 4 runs (16 atoms, 48 k-points, bands at 10 k-points, spin-polarised): 3.0 to 7.6 min each on 32 vCPUs (Intel Xeon), summing to 19 min.", "Together these used 26 vCPU-hours."]}}